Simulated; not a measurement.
{"formula": "Pr4O4(PO4)Cl", "space_group": "Pmn2_1", "property": "lattice thermal conductivity", "of": {"temperature_K": 300}, "method": {"name": "the phonons' Boltzmann equation with three-phonon, four-phonon and isotope scattering, and wave-like tunnelling between branches, on forces from r²SCAN", "program": "Our DFT code, phono3py 4.13 and FourPhonon 1.3, with our own scripts for the force constants", "known_error": "In our tests near 300 K, some in PBEsol, crystals that were too anharmonic for this method or had imaginary modes came out at 0.3 to 4 times the measured value."}, "notes": ["The crystal is taken as perfectly ordered, and any mixing of its elements on one kind of site, as in a solid solution, would usually lower the conductivity, and greatly if their masses differ widely.", "An element's sites are numbered in the order in which the structure lists them.", "Wavevectors q are in the reciprocal axes of the conventional cell.", "Our tests of these vibrations against measurement had no crystal with a partly filled 4f shell in the core.", "The remaining notes are on the crystal's structure and ground state.", "Pr is calculated as trivalent, with its 4f electrons held in the core, so their moment and levels are left out. Its PAW file is pslibrary's, regenerated with an added f projector that was set by agreement with VASP.", "Pr's filled 4f level can really lie above the anions' bands, and narrow the gap greatly.", "The gap in r²SCAN is usually too narrow, unless a real 4f level lies inside it."], "caution": "Some of these results are doubtful; see the notes after them.", "values": {"conductivity_W_per_m_K": null}, "structure": {"cell": {"a": 13.161, "b": 5.824, "c": 5.885}, "sites": [["Pr", "4b", 0.1599, 0.0116, 0], ["Pr", "4b", 0.1668, 0.4927, 0.4717], ["P", "2a", 0, 0.5271, 0.9393], ["O", "2a", 0, 0.4392, 0.69], ["O", "2a", 0, 0.7919, 0.9326], ["O", "4b", 0.0944, 0.4359, 0.064], ["O", "4b", 0.2335, 0.7548, 0.7406], ["O", "4b", 0.2531, 0.7589, 0.2329], ["Cl", "2a", 0, -0.0221, 0.4057]], "relaxed_in": "r²SCAN", "starting_structure": "a calculated one from the Materials Project"}, "ground_state": {"method": "r²SCAN", "program": "our DFT code", "energy_above_hull_meV_per_atom": 2, "magnetic_order_without_4f_moments": "none"}, "notes_on_the_results": {"notes": ["The conductivity isn't settled, since at 300 K the calculated widths of its phonons are on average 9.5% of their frequencies, and we trust this perturbation theory only up to 8%. The fitted force constants give no imaginary phonon.", "The solution itself came to 1.03 W/(m K), as a mean over directions. That and the figures below may be far off, and count as no values. In our tests, crystals that were too anharmonic mostly came out at 0.4 to 0.9 times their measured conductivities, but CuI at 4 times. The force constants were fitted to the forces in 70 randomly displaced supercells, with Born charges found by perturbation theory in our DFT code with r²SCAN.", "By direction, the solution came to 0.62 W/(m K) along a, 1.14 along b and 1.34 along c.", "The heat capacity is 1.99 MJ/(m³ K). In displacements as large as classical thermal motion's, the cubic forces are 14% of the harmonic ones. The strongest bonds set that figure, which says little of a loosely held atom. Over all the modes, most of which carry little heat, the phonons' widths are on average 9.5% of their frequencies. Four-phonon collisions make 12% of the scattering of those that carry the heat.", "Half of the heat is carried by phonons below 185 cm⁻¹, and nine tenths below 438, in a spectrum that reaches 1074 and whose widest gap runs from 596 to 938. Half is carried by free paths of over 1.3 nm, in modes that hold 6.9% of the heat capacity. Half is carried by phonons that are faster than 1.9 km/s, and half by those that live longer than 0.69 ps. These medians follow whichever modes still carry the heat, so more scattering can raise them. Those figures are of the mean over directions. In the worst one, half of the heat is carried by modes that hold 0.73% of the heat capacity, and the carriers' velocities have a median component that way of 1.3 km/s, and their lifetimes a median of 0.92 ps. In the best, those are 3.0%, 1.8 km/s and 0.69 ps.", "By frequency, in steps of 50 cm⁻¹ from zero, the shares of the heat are 25, 10, 10, 9, 3, 2, 13, 11, 8 and 5%, with 4% above 500. By branch, counted from the lowest at each wavevector, the first 6 carry 8, 12, 2, 2, 2 and 1%, and the other 78 together 72%.", "These are the 8 modes with the largest shares of the heat on this mesh of 189 wavevectors, each with its number of equivalent wavevectors, its frequency, speed and lifetime, and their joint share: branch 2 at q = (0, 0, 1/7), ×2, 26 cm⁻¹, 3.1 km/s, 14 ps, 4.4%; branch 2 at q = (1/3, 0, 1/7), ×4, 31 cm⁻¹, 2.6 km/s, 6.2 ps, 2.4%; branch 1 at q = (1/3, 0, 1/7), ×4, 30 cm⁻¹, 2.6 km/s, 5.4 ps, 2.0%; branch 1 at q = (1/3, 1/9, 0), ×4, 24 cm⁻¹, 2.2 km/s, 6.5 ps, 1.8%; branch 2 at q = (0, 1/9, 0), ×2, 20 cm⁻¹, 3.1 km/s, 8.0 ps, 1.7%; branch 1 at q = (1/3, 1/9, 1/7), ×8, 32 cm⁻¹, 2.1 km/s, 3.5 ps, 1.5%; branch 1 at q = (1/3, 0, 0), ×2, 18 cm⁻¹, 2.0 km/s, 7.6 ps, 1.1%; branch 4 at q = (0, 0, 1/7), ×2, 45 cm⁻¹, 5.1 km/s, 1.3 ps, 1.1%. The modes nearest Γ also stand for the longer waves that the mesh misses, so their shares, and those of the lowest frequencies, depend on the mesh.", "It would be 13% higher without four-phonon scattering, 1% higher with one isotope of each element, and 1% lower by relaxation times, which treat every collision as resisting the flow. Tunnelling between modes gives 42% of it, or 0.43 W/(m K), which is left out of the shares of the heat above. Our own correction for the longest sound waves, which phono3py's mesh samples poorly, gives 5% of the conductivity. In grains of 100 nm, whose walls scatter every phonon, it is 1.00 W/(m K), or 97% as much. That includes 0.43 W/(m K) of tunnelling, which was calculated again with the walls' scattering added to the modes' widths. Of the heat in those grains, tunnelling aside, half is carried below 192 cm⁻¹ and nine tenths below 439, and the lowest three branches carry 20%. With tunnelling, the conductivity within such a grain is 0.61 W/(m K) along a, 1.12 along b and 1.28 along c. Tunnelling isn't calculated again for the mean values without four-phonon scattering and with one isotope of each element, but is held at 0.43 W/(m K).", "By the fitted force constants, the lowest optical mode at Γ is 37 cm⁻¹, moving the atoms mostly along b, with 75% of its kinetic energy on Pr (40% on Pr2 and 36% on Pr1), 14% on Cl and 11% on O; and the lowest mode of the waves that double the cell, at q = (0, 1/2, 0), is 14 cm⁻¹, moving the atoms mostly along a, with 68% of its kinetic energy on Cl and 26% on Pr (16% on Pr2). Under 40 cm⁻¹ the fit can be off by tens of cm⁻¹, and can hide a weak instability. A mode can be low because its atoms are heavy, so these shares needn't show which atom is held most loosely.", "At 300 K its phonons are strongly damped. Heat then also shifts their frequencies, which is left out, and can change the value by a third or more. The 4f levels of Pr, which scatter phonons and hold heat in a real crystal, are left out.", "In its harmonic spectrum, by frozen waves, a mode at Γ or on the zone's boundary is too soft, beside the calculation's noise, to be sure of its frequency or that it's real.", "The remaining notes are on the crystal's structure and ground state.", "The crystal's relaxation moved far from the starting structure."]}, "run_times": {"this_property": ["Drawing of randomly displaced supercells: 3 s on 4 vCPUs (Intel Xeon).", "Our DFT code, r²SCAN single point, 68 runs: from 11 s (84 atoms, 3 k-points) to 52 s (140 atoms, 6 k-points) on 16 vCPUs, summing to 27 min.", "Our DFT code, r²SCAN single point, 6 runs (84 atoms, 2 k-points): 26 to 30 s each on 4 vCPUs (AMD EPYC), summing to 2.8 min.", "Our DFT code, r²SCAN DFPT permittivity and Born charges with their ground state (28 atoms, 24 k-points, 96-point k-mesh for the field's response in a reduced basis): 4.2 min on 16 vCPUs (AMD EPYC).", "phono3py and FourPhonon, phonon Boltzmann transport with three-phonon scattering and randomly sampled four-phonon processes, after a fit of force constants to given forces (28 atoms, 189 three-phonon q-points): 8.7 min on 16 vCPUs (AMD EPYC).", "Together these used 11 vCPU-hours."]}}